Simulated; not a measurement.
{"formula": "Sc2Ge2O7", "space_group": "C2/m", "property": "core-level shift in X-ray photoemission", "of": {"line": "Sc 2p", "reference": "scandium, in space group 194"}, "method": {"name": "r²SCAN without spin–orbit coupling, with a core electron taken out of one atom in a supercell of 55 atoms, and the valence electrons relaxed (ΔSCF). Our own script subtracts the reference crystal's result", "program": "VASP 6.6.1, with our DFT code and pydefect 0.10.1 for a charged supercell's images", "known_error": "In our tests on 16 lines of oxides with a gap, 11 shifts were 0.4 to 1.5 eV above the measured ones, by 1.1 on average, and the others, which were Ti's and those of the narrow-gap Bi₂O₂Se, were up to 0.8 below them."}, "notes": ["The hole leaves the supercell charged. The screening part includes a correction of +0.66 eV for its periodic images, with the electrons' permittivity of 3.5 to 3.7 that our DFT code gives in r²SCAN.", "Counted from the valence band's top, as the known error's measurements of such crystals are too, a shift tells as much of that top as of the atom's charge. Counted from the Fermi level, as most spectra are, the line would lie higher by up to that top's real distance from the conduction band. The top is r²SCAN's, whose error differs between kinds of state, so a small shift between two crystals with unlike tops may be the functional's.", "A positive shift is a higher binding energy than the reference's. The initial-state part is from the level's depth in the ground state, and the screening part is positive where the hole is screened less well than in the reference. Satellites, vibrations and surfaces are left out.", "The level's depth is from the crystal's own cell, and the screening part from two runs of the supercell with the same settings, with the hole and without. There the hole's atom is a species of its own, and the others may have softer PAW files.", "The reference was calculated at its measured structure.", "The remaining notes are on the crystal's structure and ground state.", "The gap in r²SCAN is typically 20 to 30% too narrow, by our tests."], "values": {"binding_energy_from_the_valence_band_top_eV": 398.9, "binding_energy_shift_eV": 0.6, "initial_state_part_eV": -2.23, "screening_part_eV": 2.84, "counted_from": "the valence band's top", "reference_counted_from": "the Fermi level"}, "structure": {"cell": {"a": 6.569, "b": 8.696, "c": 4.921, "beta": 102.68}, "sites": [["Sc", "4g", 0, 0.3093, 0], ["Ge", "4i", 0.2369, 0, 0.4039], ["O", "2c", 0, 0, 0.5], ["O", "4i", 0.4128, 0, 0.7296], ["O", "8j", 0.2382, 0.1669, 0.2046]], "relaxed_in": "r²SCAN", "starting_structure": "a calculated one from the Open Quantum Materials Database"}, "ground_state": {"method": "r²SCAN", "program": "our DFT code", "energy_above_hull_meV_per_atom": 11, "magnetic_order": "none"}, "notes_on_the_results": {"notes": ["The remaining notes are on the crystal's structure and ground state.", "The crystal lies 11 meV per atom above another structure of this formula, one from the Materials Project in space group Fd-3m."]}, "run_times": {"this_property": ["Our DFT code, r²SCAN DFPT permittivity and Born charges with their ground state (11 atoms, 80 k-points, 80-point k-mesh for the density and further k-points of its own for the field's response): 8 s on 16 vCPUs (AMD EPYC).", "pydefect, image-charge correction: 2 s on 4 vCPUs (AMD EPYC).", "Its runs, timed or not, include those on its reference."]}}